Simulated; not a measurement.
{"formula": "MgZnGa6", "space_group": "P4/mmm", "property": "Bader charges", "method": {"name": "r²SCAN, with Bader's analysis of the density", "program": "our DFT code", "known_error": "In our tests on over 100 crystals, our DFT code's and VASP's mean charges of an element differed by 0.01 e in the median, and by about 0.3 e at most, in perchlorates, where our DFT code's match a calculation with all the electrons."}, "notes": ["Sites are numbered by element in the order of the structure's list, and are given only where an element's atoms differ by 0.05 e or more.", "A Bader charge is not an oxidation state: in a salt it's usually smaller, and in an alloy it also counts how the atoms share the space.", "Our own script averages the atoms' charges, and gives any maximum of the density on a bond between two like atoms of a non-metal or metalloid to those atoms.", "Electrons between the atoms, as in an electride, count as an atom's unless the density has a maximum there."], "values": {"mean_charges_e": {"Mg": 1.56, "Zn": 0.13, "Ga": -0.28}, "charges_of_unlike_sites_e": {"Ga1": -0.56, "Ga2": -0.07, "Ga3": -0.27}, "mean_basin_volumes_Å3": {"Mg": 6.3, "Zn": 15.2, "Ga": 19.6}}, "structure": {"cell": {"a": 4.088, "c": 8.313}, "sites": [["Mg", "1a", 0, 0, 0], ["Zn", "1b", 0, 0, 0.5], ["Ga", "1c", 0.5, 0.5, 0], ["Ga", "1d", 0.5, 0.5, 0.5], ["Ga", "4i", 0, 0.5, 0.2566]], "relaxed_in": "r²SCAN", "starting_structure": "a calculated one from the Alexandria database"}, "ground_state": {"method": "r²SCAN", "program": "our DFT code", "energy_above_hull_meV_per_atom": 113, "magnetic_order": "none"}, "run_times": {"this_property": ["Our DFT code, r²SCAN single point with Bader charges (8 atoms, 576 k-points): 20 s on 4 vCPUs (AMD EPYC)."]}}